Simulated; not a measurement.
{"material": "amorphous SiO₂/largely crystalline HfO₂ with an oxide layer of 75% P and 25% Ge", "family": "dipole layers between amorphous silica and largely crystalline hafnia", "design": {"dopant": "P", "codopant": "Ge", "share": 25}, "added_cations_1e14_per_cm2": {"Ge": 1.81, "P": 5.44}, "method": "Learned potentials made this structure. NEP89 quenched the two films, and PET-MAD relaxed them, and then, with every mass set to 25 u, melted the middle of the stack at 5000 K, held it at 3200 K for 4.5 ps, cooled it to 1400 K in 9 ps and then to 100 K, and relaxed it. r²SCAN at 500 eV (PAW, Γ point, dipole correction) then relaxed it for up to 12 steps, towards 0.12 eV/Å. Atoms tagged 0 stayed where the potentials put them, and those tagged 2 moved as one body. The undoped stacks' and crystalline oxides' values were calculated beforehand in the DFT code, with the same PAW files. A threshold shift is the vacuum step of a blank, which is the same stack with a layer of HfO₂, less this stack's. In trials with P alone, no chain of bonds joined the silica to the hafnia in 3 of 16 cells. The shift of such a cell is that of two separate faces with the oxide between them, and not of a bonded gate stack.", "check_against_measurements": "This method missed its check: for six elements, differences between mean shifts were 0.32 V off, where 0.25 was allowed and predicting no change gives 0.44. That supports a large change's direction, and not its size. The other quantities are unchecked. No measured shift was compared for Ge. No measured shift was compared for P.", "limits": "There is no silicon channel, gate metal or fixed charge, and the layer was put at the interface by hand. The potentials have no explicit long-range electrostatics. PET-MAD's energies favour large dipoles more than r²SCAN's do, so it probably exaggerates differences between layers. The slab's free faces can set its gap. The melt's height is fixed by an assumed volume for each oxide, which the added thickness mostly repeats.", "note": "This is one small glass. Its step scatters from glass to glass by 0.6 to 1.2 V, depending on the layer, so only the mean of many is a prediction. A state's shares are as the DFT code divides it among the atoms, and another division would give other shares.", "zero_of_the_shifts": "The blank only adds HfO₂ to HfO₂, which should shift nothing, yet its vacuum step lies 0.26 ± 0.05 V from that of the stack with no layer, for an unknown cause. So the zero of these shifts is unsure by about that much, and those from the blank were mostly more negative than the measured ones. This layer's mean shift is negative from the blank and positive from the stack with no layer, so the calculation doesn't show which way it moves a threshold.", "threshold_shift_of_all_cells_V": {"mean": -0.185, "standard_error": 0.107, "cells": 119, "mean_from_the_stack_with_no_layer": 0.08}, "r2SCAN": {"vacuum_step_hafnia_less_silica_eV": -2.039, "slab_gap_eV": 3.498, "highest_filled_state_shares": {"O": 0.96, "Si": 0.01, "Hf": 0.01, "Ge": 0.01, "P": 0.01}, "lowest_empty_state_shares": {"O": 0.43, "Si": 0.0, "Hf": 0.55, "Ge": 0.03, "P": 0.0}, "threshold_shift_V": 0.621, "largest_force_left_eV_per_angstrom": 0.093, "dopants": {"Ge": {"effective_coordination_number": 3.96, "oxygen_bond_angstrom": 1.747, "share_of_its_oxygens_on_Si": 0.25, "share_of_its_oxygens_on_Hf": 0.62}, "P": {"effective_coordination_number": 3.93, "oxygen_bond_angstrom": 1.531, "share_of_its_oxygens_on_Si": 0.23, "share_of_its_oxygens_on_Hf": 0.64}}, "Si_O_Si_bridges": 42, "oxygens_on_one_Si": 12, "O_O_bonds": 0}, "structure_from_the_learned_potentials": {"cell_angstrom": [10.5, 10.5, 30.0], "elements": "O O O O O O Si O O O O O Si Si O O Si O O Si O O Si Si O O O Si O Si Si O O O O O Si O O O Si O O Si Si Si O Si Si Si Si Si O O Si Si O O O O O Si O O Si O O O O O O O Hf O Hf Hf O Hf Hf Hf O Hf O O O O O O O Hf Hf O Hf Hf O O O O Hf O O O Hf O O O O Hf O O O O O Hf O O O Hf Hf Hf O Hf O O O Hf Hf O O O O O O O O O O Hf Hf O O O Hf O O Ge O O O O P O O O O O P P P P Ge O P O O O O O O O O", "tags": "110111010000111101000011111101010110011010100010111110011111100110000001211121212222122121212111212211212112111221112111122221221122122221211122111111111111111111111111111", "positions_angstrom": [[7.056, 2.567, 11.746], [2.016, 9.127, 20.283], [5.738, 10.232, 6.264], [5.128, 5.964, 11.231], [1.955, 10.438, 13.02], [4.831, 2.08, 9.999], [6.43, 6.566, 7.492], [2.689, 5.727, 10.931], [1.25, 0.537, 7.377], [0.655, 1.933, 5.256], [3.642, 8.702, 6.702], [6.142, 5.999, 9.014], [7.519, 3.627, 12.883], [5.27, 6.958, 9.972], [10.042, 1.396, 9.074], [6.087, 0.267, 10.909], [0.728, 7.141, 7.893], [2.271, 1.995, 9.351], [9.621, 7.134, 5.346], [8.644, 1.46, 8.231], [10.139, 5.967, 7.65], [3.02, 0.403, 5.584], [3.341, 3.284, 13.927], [2.903, 0.259, 14.3], [5.93, 8.813, 12.928], [9.027, 7.464, 11.429], [9.169, 6.522, 13.855], [3.823, 5.546, 12.092], [0.461, 9.756, 5.151], [6.529, 9.354, 11.552], [0.999, 1.764, 8.414], [3.622, 3.968, 12.5], [2.16, 6.698, 7.241], [0.92, 7.212, 9.503], [0.409, 5.93, 11.866], [4.944, 6.432, 6.778], [1.363, 0.512, 5.76], [7.51, 2.141, 9.263], [8.123, 9.761, 11.74], [7.773, 0.113, 8.005], [3.609, 1.068, 9.559], [8.379, 9.39, 5.834], [8.252, 3.104, 14.252], [7.14, 9.61, 6.892], [4.124, 10.233, 6.641], [3.674, 7.267, 7.413], [3.618, 1.692, 14.002], [10.28, 2.947, 6.241], [1.491, 6.768, 10.951], [9.494, 8.981, 11.859], [1.848, 9.729, 11.571], [9.36, 6.094, 12.258], [8.464, 4.769, 12.141], [0.056, 8.493, 7.298], [9.87, 8.713, 5.845], [6.417, 1.79, 10.452], [1.749, 3.426, 14.289], [2.066, 8.124, 11.659], [4.047, 4.119, 15.104], [10.034, 8.82, 13.451], [10.401, 7.638, 15.71], [9.252, 5.818, 6.294], [8.962, 2.128, 6.779], [6.104, 8.273, 10.403], [8.79, 3.116, 15.812], [9.746, 4.379, 5.65], [3.961, 7.389, 9.008], [6.796, 8.162, 7.555], [7.65, 5.815, 6.7], [4.055, 0.388, 8.135], [0.745, 3.134, 7.557], [2.963, 10.415, 10.577], [5.172, 6.699, 23.319], [8.294, 4.195, 20.518], [4.916, 7.89, 14.422], [8.829, 0.628, 18.071], [5.171, 2.815, 24.792], [6.95, 5.964, 20.416], [3.422, 4.111, 24.422], [3.132, 0.422, 20.065], [1.672, 2.816, 24.794], [6.923, 9.362, 24.42], [10.422, 0.332, 23.034], [6.922, 2.862, 22.838], [1.96, 8.688, 16.998], [5.174, 8.067, 24.79], [5.172, 0.008, 24.844], [10.043, 1.907, 19.121], [3.42, 2.86, 22.837], [2.23, 4.332, 18.632], [3.422, 9.362, 24.42], [8.739, 1.643, 21.33], [6.92, 4.111, 24.422], [10.242, 4.797, 20.725], [5.112, 1.642, 21.209], [8.839, 4.497, 16.625], [3.422, 0.334, 23.03], [0.167, 4.841, 18.776], [8.67, 6.698, 23.32], [10.425, 8.112, 22.833], [1.482, 1.137, 21.162], [7.244, 0.54, 19.582], [10.422, 9.359, 24.421], [1.554, 3.97, 20.735], [3.423, 5.584, 23.033], [6.054, 8.563, 16.22], [4.621, 9.523, 20.461], [1.672, 6.698, 23.318], [10.213, 7.405, 18.776], [6.163, 6.384, 14.947], [8.073, 9.442, 17.358], [8.672, 8.066, 24.791], [8.672, 0.008, 24.849], [6.937, 2.571, 20.57], [3.754, 7.785, 18.506], [6.446, 5.423, 18.558], [10.423, 2.859, 22.84], [6.584, 9.52, 20.724], [0.107, 8.145, 20.474], [3.785, 3.727, 20.999], [3.398, 5.459, 19.969], [5.173, 1.448, 23.319], [3.423, 8.111, 22.835], [1.672, 5.257, 24.845], [5.172, 5.258, 24.846], [9.962, 6.099, 17.183], [1.672, 1.448, 23.321], [8.673, 2.817, 24.794], [7.138, 7.954, 19.867], [5.713, 4.256, 20.917], [8.668, 5.257, 24.848], [6.92, 5.584, 23.032], [9.008, 6.561, 21.154], [6.926, 8.112, 22.834], [1.672, 8.066, 24.789], [6.924, 0.336, 23.032], [1.673, 0.007, 24.847], [3.412, 7.496, 20.501], [10.421, 4.112, 24.424], [1.506, 6.761, 21.195], [5.224, 6.849, 21.255], [9.729, 9.942, 20.239], [8.674, 1.449, 23.323], [10.42, 5.584, 23.034], [0.232, 9.762, 11.158], [5.648, 4.783, 15.007], [8.07, 7.008, 16.968], [3.892, 9.593, 14.621], [6.307, 2.93, 18.665], [4.289, 4.307, 17.858], [5.786, 4.172, 17.912], [6.126, 4.19, 13.438], [3.237, 2.519, 19.542], [1.972, 6.271, 17.666], [3.673, 7.162, 16.035], [0.646, 5.13, 15.704], [1.666, 10.227, 17.061], [2.918, 7.421, 17.281], [7.5, 8.328, 16.5], [1.061, 3.683, 15.653], [10.281, 1.068, 20.616], [2.622, 0.306, 18.116], [9.499, 7.871, 14.549], [8.265, 1.845, 16.68], [8.182, 8.555, 15.01], [3.823, 6.538, 13.354], [0.211, 10.405, 17.38], [1.94, 0.372, 15.68], [10.382, 2.692, 15.589], [1.899, 3.307, 16.874], [6.315, 3.98, 16.455]]}, "structure_after_r2SCAN": {"cell_angstrom": [10.5, 10.5, 30.0], "elements": "O O O O O O Si O O O O O Si Si O O Si O O Si O O Si Si O O O Si O Si Si O O O O O Si O O O Si O O Si Si Si O Si Si Si Si Si O O Si Si O O O O O Si O O Si O O O O O O O Hf O Hf Hf O Hf Hf Hf O Hf O O O O O O O Hf Hf O Hf Hf O O O O Hf O O O Hf O O O O Hf O O O O O Hf O O O Hf Hf Hf O Hf O O O Hf Hf O O O O O O O O O O Hf Hf O O O Hf O O Ge O O O O P O O O O O P P P P Ge O P O O O O O O O O", "tags": "110111010000111101000011111101010110011010100010111110011111100110000001211121212222122121212111212211212112111221112111122221221122122221211122111111111111111111111111111", "positions_angstrom": [[7.005, 2.675, 11.652], [1.827, 9.452, 20.096], [5.738, 10.232, 6.264], [5.103, 6.06, 11.221], [1.79, 10.642, 12.847], [4.804, 2.191, 9.916], [6.43, 6.566, 7.492], [2.633, 5.815, 10.872], [1.25, 0.537, 7.377], [0.655, 1.933, 5.256], [3.642, 8.702, 6.702], [6.142, 5.999, 9.014], [7.454, 3.79, 12.733], [5.281, 7.002, 9.938], [10.038, 1.406, 9.072], [6.027, 0.363, 10.798], [0.728, 7.141, 7.893], [2.263, 2.015, 9.346], [9.621, 7.134, 5.346], [8.644, 1.46, 8.231], [10.139, 5.967, 7.65], [3.02, 0.403, 5.584], [3.272, 3.395, 13.81], [2.752, 0.417, 14.12], [5.873, 8.958, 12.805], [9.008, 7.569, 11.198], [8.965, 6.75, 13.673], [3.768, 5.627, 12.016], [0.461, 9.756, 5.151], [6.493, 9.456, 11.424], [0.999, 1.764, 8.414], [3.577, 4.045, 12.38], [2.16, 6.698, 7.241], [0.889, 7.284, 9.493], [0.358, 6.067, 11.878], [4.944, 6.432, 6.778], [1.363, 0.512, 5.76], [7.498, 2.193, 9.197], [8.088, 9.863, 11.558], [7.773, 0.113, 8.005], [3.619, 1.116, 9.526], [8.379, 9.39, 5.834], [8.225, 3.316, 14.09], [7.14, 9.61, 6.892], [4.124, 10.233, 6.641], [3.674, 7.267, 7.413], [3.543, 1.808, 13.872], [10.28, 2.947, 6.241], [1.451, 6.866, 10.943], [9.466, 9.091, 11.617], [1.799, 9.827, 11.451], [9.279, 6.243, 12.113], [8.383, 4.924, 11.964], [0.056, 8.493, 7.298], [9.87, 8.713, 5.845], [6.38, 1.889, 10.363], [1.676, 3.559, 14.158], [2.015, 8.23, 11.644], [3.991, 4.229, 14.975], [9.99, 8.963, 13.214], [10.329, 7.824, 15.472], [9.252, 5.818, 6.294], [8.962, 2.128, 6.779], [6.113, 8.333, 10.313], [8.706, 3.345, 15.656], [9.746, 4.379, 5.65], [3.961, 7.389, 9.008], [6.796, 8.162, 7.555], [7.65, 5.815, 6.7], [4.055, 0.388, 8.135], [0.745, 3.134, 7.557], [3.001, 10.445, 10.533], [5.016, 7.106, 23.138], [8.178, 4.617, 20.34], [4.801, 8.056, 14.257], [8.662, 0.893, 17.899], [5.015, 3.222, 24.612], [6.808, 6.346, 20.238], [3.265, 4.518, 24.242], [2.922, 0.739, 19.839], [1.516, 3.222, 24.614], [6.767, 9.769, 24.239], [10.266, 0.739, 22.853], [6.765, 3.268, 22.657], [1.83, 8.947, 16.762], [5.018, 8.474, 24.61], [5.015, 0.414, 24.664], [9.909, 2.203, 18.868], [3.264, 3.267, 22.657], [2.099, 4.623, 18.436], [3.266, 9.768, 24.239], [8.612, 2.041, 21.14], [6.763, 4.518, 24.242], [10.156, 5.25, 20.502], [4.98, 2.082, 21.047], [8.754, 4.743, 16.443], [3.266, 0.74, 22.85], [0.06, 5.101, 18.556], [8.514, 7.104, 23.14], [10.269, 8.518, 22.653], [1.31, 1.485, 20.97], [7.09, 0.892, 19.42], [10.266, 9.766, 24.241], [1.394, 4.311, 20.566], [3.267, 5.99, 22.853], [5.965, 8.803, 15.96], [4.431, 9.909, 20.247], [1.515, 7.104, 23.137], [10.059, 7.625, 18.639], [6.081, 6.58, 14.765], [7.9, 9.72, 17.171], [8.516, 8.473, 24.611], [8.515, 0.415, 24.669], [6.816, 2.971, 20.401], [3.578, 8.109, 18.332], [6.318, 5.792, 18.385], [10.267, 3.266, 22.66], [6.394, 9.878, 20.53], [-0.095, 8.496, 20.286], [3.659, 4.062, 20.806], [3.238, 5.797, 19.799], [5.017, 1.855, 23.139], [3.267, 8.517, 22.655], [1.515, 5.664, 24.665], [5.015, 5.664, 24.666], [9.862, 6.342, 16.964], [1.516, 1.854, 23.141], [8.517, 3.223, 24.614], [6.972, 8.338, 19.664], [5.575, 4.664, 20.749], [8.512, 5.664, 24.668], [6.764, 5.99, 22.852], [8.833, 6.999, 21.007], [6.769, 8.518, 22.654], [1.515, 8.472, 24.608], [6.768, 0.742, 22.852], [1.517, 0.413, 24.667], [3.239, 7.817, 20.307], [10.265, 4.518, 24.244], [1.297, 7.084, 21.002], [5.062, 7.261, 21.071], [9.551, 10.3, 20.04], [8.518, 1.855, 23.143], [10.263, 5.99, 22.854], [0.22, 9.842, 10.923], [5.548, 4.986, 14.827], [7.996, 7.29, 16.733], [3.684, 9.703, 14.424], [6.177, 3.303, 18.527], [4.17, 4.666, 17.699], [5.666, 4.532, 17.746], [6.065, 4.343, 13.299], [3.08, 2.848, 19.359], [1.82, 6.561, 17.475], [3.593, 7.375, 15.905], [0.564, 5.323, 15.51], [1.484, 10.474, 16.849], [2.782, 7.699, 17.094], [7.411, 8.605, 16.265], [0.978, 3.876, 15.501], [10.118, 1.438, 20.4], [2.416, 0.584, 17.908], [9.403, 8.084, 14.333], [8.106, 2.106, 16.512], [8.147, 8.867, 14.815], [3.723, 6.611, 13.28], [0.029, 10.618, 17.173], [1.773, 0.607, 15.475], [10.295, 2.888, 15.492], [1.826, 3.536, 16.724], [6.225, 4.291, 16.32]]}, "run_times": ["melt and quench of 2 cells with the learned potential PET-MAD, 64 runs (171 atoms): 2,592 to 8,457 s each on 4 vCPUs (AMD EPYC, Intel Xeon).", "r²SCAN relaxation, 127 runs (171 atoms): 116 to 1,870 s each on 16 vCPUs (AMD EPYC, Intel Xeon).", "HSE06 single point, 4 runs (171 atoms): 499 to 594 s each on 16 vCPUs (AMD EPYC)."]}